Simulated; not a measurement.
{"formula": "MgNi3C", "space_group": "Pm-3m", "property": "sound speeds, the Debye temperature, and rough estimates of the thermal conductivity", "method": {"name": "Christoffel's equation for sound, starting from the crystal as relaxed in PBEsol", "program": "dft", "run_in": "PBEsol", "by_quantity": ["Debye temperature, longitudinal speed of sound, transverse speed of sound: PBEsol, from the elastic constants"], "in_general": "The elastic constants, from strained cells in the ground state's own method, give the speeds and the Debye temperature. Cahill's model gives the conductivity of a glass, and Slack's formula a rough one for the crystal, with no scattering calculated and the anharmonicity guessed from Poisson's ratio. In our test on 51 measured crystals, with r²SCAN's elastic constants, Slack's was typically off by a factor of 2.6, either way. The ground state's own program gives the stresses. Our own scripts fit the elastic constants to them, and apply the published formulas."}, "structure": {"cell": {"a": 3.772}, "sites": [["Mg", "1a", 0, 0, 0], ["Ni", "3c", 0, 0.5, 0.5], ["C", "1b", 0.5, 0.5, 0.5]], "relaxed_in": "PBEsol", "starting_structure": "a calculated one from the Materials Project"}, "values": {"longitudinal_sound_speed_of_a_polycrystal_in_km/s": 6.48, "shear_sound_speed_of_a_polycrystal_in_km/s": 3.05, "Debye_mean_of_the_sound_speeds_in_km/s": 3.34, "highest_sound_speed_in_any_direction_in_km/s": 7.32, "lowest_sound_speed_in_any_direction_in_km/s": 2.41, "acoustic_impedance_of_a_polycrystal_in_MRayl": 42.6, "Debye_temperature_from_the_elastic_constants_in_K": 450, "least_lattice_thermal_conductivity_at_300_K_by_Cahill's_model_in_W/(m_K)": 1.18, "lattice_thermal_conductivity_at_300_K_by_Slack's_formula_in_W/(m_K)": null}, "notes_on_the_results": {"notes": ["Sound, from the elastic constants by the DFT code's PBEsol: in a polycrystal 6.48 km/s lengthwise and 3.05 in shear, from a bulk modulus of 194 GPa, a shear modulus of 61.3 GPa and a density of 6.57 g/cm³. Its acoustic impedance is 42.6 MRayl.", "The three waves' speeds in km/s are 7.32, 2.41 and 2.41 along a. Over all directions they range from 2.41 to 7.32.", "Debye temperature: 450 K, from a mean speed of 3.34 km/s, which is over the single crystal's directions and weights the slowest waves most.", "Cahill's model gives 1.18 W/(m K) at 300 K for the conductivity that its lattice would have as a glass, which is roughly the least that it could have.", "In PBEsol it is a metal, whose electrons carry and scatter heat, so Slack's estimate is left out."]}, "run_times": {"this_calculation": ["PBEsol relaxation in a fixed cell for the elastic constants, 2 runs (5 atoms, 18×18×18 k-mesh, 1 step): 10 to 16 s each on 16 vCPUs (Intel Xeon)."]}}